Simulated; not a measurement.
{"material": "amorphous SiO₂/largely crystalline HfO₂ with an oxide layer of 75% Ta and 25% Gd", "family": "dipole layers between amorphous silica and largely crystalline hafnia", "design": {"dopant": "Gd", "codopant": "Ta", "share": 75}, "added_cations_1e14_per_cm2": {"Gd": 1.81, "Ta": 5.44}, "method": "Learned potentials made this structure. NEP89 quenched the two films, and PET-MAD relaxed them, and then, with every mass set to 25 u, melted the middle of the stack at 5000 K, held it at 3200 K for 4.5 ps, cooled it to 1400 K in 9 ps and then to 100 K, and relaxed it. r²SCAN in VASP at 420 eV (PAW, Γ point, dipole correction) then relaxed it for up to 12 steps, towards 0.12 eV/Å. Atoms tagged 0 stayed where the potentials put them, and those tagged 2 moved as one body. A threshold shift is the vacuum step of a blank, which is the same stack with a layer of HfO₂, less this stack's. The learned potential is poor for open 4f shells, so it melted Y in place of Gd, and only the DFT relaxation tells the two apart. There Gd is trivalent, with its 4f electrons held in the core, so their levels are left out of the gap. Our DFT code has no PAW file of Eu, Gd or Yb with 4f in the core, so VASP calculated these cells. The undoped ones are our DFT code's.", "check_against_measurements": "This method missed its check: for six elements, differences between mean shifts were 0.32 V off, where 0.25 was allowed and predicting no change gives 0.44. That supports a large change's direction, and not its size. The other quantities are unchecked. Measured with Gd alone, in other stacks: about −0.35 V from a cap of unknown dose, though +0.11 V without the gate's silicon overlayer (Caraveo-Frescas et al., Applied Physics Letters, 2012).", "limits": "There is no silicon channel, gate metal or fixed charge, and the layer was put at the interface by hand. The potentials have no explicit long-range electrostatics. PET-MAD's energies favour large dipoles more than r²SCAN's do, so it probably exaggerates differences between layers. The slab's free faces can set its gap. The melt's height is fixed by an assumed volume for each oxide, which the added thickness mostly repeats.", "note": "This is one small glass. Its step scatters from glass to glass by 0.6 to 1.2 V, depending on the layer, so only the mean of many is a prediction. A state's shares are of its weight inside VASP's PAW spheres, and another division would give other shares.", "zero_of_the_shifts": "The blank only adds HfO₂ to HfO₂, which should shift nothing, yet its vacuum step lies 0.26 ± 0.05 V from that of the stack with no layer, for an unknown cause. So the zero of these shifts is unsure by about that much, and those from the blank were mostly more negative than the measured ones. This layer's mean shift is negative from the blank and positive from the stack with no layer, so the calculation doesn't show which way it moves a threshold.", "threshold_shift_of_all_cells_V": {"mean": -0.2, "standard_error": 0.069, "cells": 125, "mean_from_the_stack_with_no_layer": 0.067}, "r2SCAN": {"vacuum_step_hafnia_less_silica_eV": -1.088, "slab_gap_eV": 3.844, "highest_filled_state_shares": {"O": 0.92, "Si": 0.0, "Hf": 0.08, "Gd": 0.0, "Ta": 0.0}, "lowest_empty_state_shares": {"O": 0.14, "Si": 0.0, "Hf": 0.14, "Gd": 0.02, "Ta": 0.7}, "threshold_shift_V": 0.321, "largest_force_left_eV_per_angstrom": 0.191, "dopants": {"Gd": {"effective_coordination_number": 6.52, "oxygen_bond_angstrom": 2.419, "share_of_its_oxygens_on_Si": 0.2, "share_of_its_oxygens_on_Hf": 0.6}, "Ta": {"effective_coordination_number": 5.2, "oxygen_bond_angstrom": 1.961, "share_of_its_oxygens_on_Si": 0.17, "share_of_its_oxygens_on_Hf": 0.7}}, "Si_O_Si_bridges": 45, "oxygens_on_one_Si": 6, "O_O_bonds": 0}, "structure_from_the_learned_potentials": {"cell_angstrom": [10.5, 10.5, 30.0], "elements": "O Si Si O O Si Si O O Si O O O O O O Si Si O O O O O Si O O O O O Si O O Si Si Si O O O O O Si O Si O O Si O Si O O O O O O Si Si Si O Si O Si O O O O O Si Si Si O O O O O Hf O O O O O Hf O Hf O Hf O O O O Hf O O O O O Hf O Hf Hf O Hf O O Hf Hf O O O O Hf O O Hf O O Hf Hf O Hf Hf O Hf Hf O O O Hf O O O O Hf O Hf O O Hf Hf O O O O O O O O O O O O O O O O Gd Ta O O O Ta O O Ta O Ta Ta O O Gd Ta", "tags": "10001001011011011111001100001111101001110010110010011001110010110010011122221221212122121122222112222121121211221221121211111121211221122211111111111111111111111111111111", "positions_angstrom": [[1.357, 3.942, 10.926], [0.858, 0.258, 6.796], [0.683, 7.931, 6.448], [0.767, 7.976, 8.078], [4.069, 2.904, 14.845], [5.648, 7.048, 6.702], [1.409, 3.101, 6.861], [2.847, 5.212, 12.909], [6.904, 7.275, 5.65], [3.093, 1.537, 12.096], [0.088, 9.715, 12.313], [8.52, 2.298, 8.323], [4.643, 1.693, 12.6], [6.399, 2.21, 14.74], [2.857, 6.079, 8.168], [2.58, 0.045, 12.432], [2.871, 6.72, 12.3], [5.009, 1.643, 14.192], [9.266, 7.665, 11.368], [1.869, 9.012, 10.447], [10.346, 3.455, 6.603], [1.143, 9.414, 5.914], [2.182, 2.606, 12.937], [9.409, 9.268, 11.292], [4.306, 6.373, 6.047], [8.108, 4.556, 7.102], [7.948, 8.412, 7.735], [8.141, 2.042, 5.85], [8.07, 10.107, 11.684], [7.583, 2.573, 9.788], [8.544, 5.287, 12.037], [2.419, 6.465, 10.76], [5.345, 7.803, 11.299], [8.178, 8.204, 6.114], [6.658, 10.294, 10.904], [1.36, 10.481, 8.319], [1.685, 6.778, 5.92], [2.98, 1.918, 10.518], [6.672, 9.2, 9.715], [1.93, 7.922, 12.867], [8.206, 0.493, 6.404], [6.148, 6.028, 7.851], [7.968, 3.916, 12.678], [6.993, 0.261, 7.499], [0.491, 4.699, 13.388], [1.632, 9.304, 12.046], [1.627, 2.932, 8.448], [8.802, 3.104, 6.927], [9.926, 9.566, 9.783], [5.395, 8.51, 7.432], [6.852, 3.969, 9.353], [8.07, 2.892, 11.35], [4.715, 7.067, 9.936], [9.749, 0.4, 6.918], [2.838, 5.842, 6.574], [2.405, 3.291, 9.843], [8.201, 6.498, 11.05], [6.776, 7.114, 11.486], [6.639, 9.308, 8.167], [1.596, 1.596, 6.228], [1.693, 4.096, 12.518], [2.412, 4.269, 6.288], [5.425, 9.463, 11.638], [6.644, 1.243, 10.137], [9.667, 7.594, 5.925], [8.064, 9.692, 5.409], [3.491, 6.007, 9.638], [0.899, 9.18, 9.169], [7.376, 5.182, 8.419], [8.265, 6.065, 9.47], [8.777, 3.385, 13.981], [3.654, 4.365, 9.769], [4.637, 6.338, 22.78], [4.307, 8.087, 24.59], [3.158, 9.838, 24.165], [7.116, 4.588, 24.544], [8.508, 4.565, 20.617], [9.56, 8.091, 24.588], [7.158, 9.841, 22.585], [0.757, 6.251, 19.066], [0.494, 1.088, 23.058], [2.901, 8.41, 16.426], [5.751, 4.587, 23.066], [8.478, 1.017, 20.683], [3.161, 2.837, 24.162], [1.863, 4.593, 24.541], [9.148, 6.04, 15.222], [7.164, 6.332, 22.583], [3.036, 10.15, 18.412], [7.328, 9.737, 20.524], [4.634, 2.838, 22.772], [4.633, 9.84, 22.78], [9.886, 6.341, 22.775], [1.862, 1.088, 24.531], [9.559, 4.593, 24.591], [2.304, 9.734, 20.535], [0.786, 8.021, 20.939], [8.414, 6.338, 24.168], [5.749, 1.09, 23.069], [9.557, 1.084, 24.586], [8.413, 2.839, 24.173], [7.951, 7.931, 16.762], [1.909, 2.842, 22.578], [2.106, 2.845, 20.471], [7.244, 6.348, 20.427], [7.164, 2.838, 22.586], [3.298, 1.034, 20.659], [9.885, 2.842, 22.782], [8.651, 9.729, 18.774], [9.964, 1.158, 19.281], [9.879, 9.838, 22.77], [7.118, 8.088, 24.536], [9.991, 4.53, 19.225], [1.909, 9.835, 22.577], [1.913, 6.337, 22.578], [7.364, 2.807, 20.454], [8.047, 5.951, 16.918], [4.303, 1.092, 24.59], [3.383, 6.41, 16.596], [3.161, 6.337, 24.166], [3.391, 4.607, 20.512], [4.713, 1.158, 19.196], [2.261, 6.385, 20.434], [6.977, 4.35, 16.168], [8.564, 8.042, 20.653], [8.698, 2.723, 18.82], [0.5, 4.592, 23.063], [6.251, 5.753, 18.587], [1.866, 8.09, 24.535], [4.765, 6.005, 15.132], [6.161, 10.148, 18.853], [8.412, 9.837, 24.167], [7.115, 1.092, 24.545], [10.061, 7.967, 19.266], [3.293, 8.085, 20.516], [4.306, 4.584, 24.585], [0.498, 8.092, 23.06], [5.747, 8.089, 23.066], [0.777, 2.869, 18.901], [5.89, 2.883, 19.004], [0.699, 9.82, 19.259], [5.968, 1.106, 20.925], [3.504, 6.167, 18.588], [0.726, 1.238, 20.917], [0.011, 0.731, 17.305], [8.742, 6.346, 18.822], [9.556, 4.562, 17.14], [5.557, 8.945, 16.653], [1.732, 5.526, 15.97], [4.369, 7.278, 12.473], [3.391, 2.819, 18.796], [0.502, 3.05, 15.713], [0.802, 4.501, 20.921], [6.101, 8.041, 20.918], [8.451, 2.492, 15.927], [7.299, 9.57, 17.295], [0.233, 8.325, 17.272], [4.633, 1.179, 17.098], [4.637, 0.13, 14.614], [0.106, 4.832, 15.242], [4.304, 4.384, 17.007], [7.854, 0.425, 16.24], [5.52, 4.294, 14.986], [5.948, 4.647, 20.86], [1.276, 9.846, 17.326], [4.074, 10.054, 16.32], [6.439, 4.366, 13.306], [2.268, 0.449, 16.0], [2.579, 2.666, 16.635], [4.731, 4.56, 19.016]]}, "structure_after_r2SCAN": {"cell_angstrom": [10.5, 10.5, 30.0], "elements": "O Si Si O O Si Si O O Si O O O O O O Si Si O O O O O Si O O O O O Si O O Si Si Si O O O O O Si O Si O O Si O Si O O O O O O Si Si Si O Si O Si O O O O O Si Si Si O O O O O Hf O O O O O Hf O Hf O Hf O O O O Hf O O O O O Hf O Hf Hf O Hf O O Hf Hf O O O O Hf O O Hf O O Hf Hf O Hf Hf O Hf Hf O O O Hf O O O O Hf O Hf O O Hf Hf O O O O O O O O O O O O O O O O Gd Ta O O O Ta O O Ta O Ta Ta O O Gd Ta", "tags": "10001001011011011111001100001111101001110010110010011001110010110010011122221221212122121122222112222121121211221221121211111121211221122211111111111111111111111111111111", "positions_angstrom": [[1.428, 3.884, 10.863], [0.858, 0.258, 6.796], [0.683, 7.931, 6.448], [0.767, 7.976, 8.078], [4.134, 2.144, 14.768], [5.648, 7.048, 6.702], [1.409, 3.101, 6.861], [2.739, 5.262, 12.948], [6.904, 7.275, 5.65], [3.208, 1.463, 11.97], [0.04, 9.676, 12.322], [8.52, 2.298, 8.323], [4.767, 1.322, 12.431], [6.511, 1.532, 14.497], [2.857, 6.079, 8.168], [2.493, 0.082, 12.388], [2.833, 6.735, 12.299], [5.099, 0.986, 14.006], [9.228, 7.6, 11.417], [1.861, 9.003, 10.448], [10.346, 3.455, 6.603], [1.143, 9.414, 5.914], [2.489, 2.646, 12.829], [9.37, 9.206, 11.299], [4.306, 6.373, 6.047], [8.108, 4.556, 7.102], [7.948, 8.412, 7.735], [8.141, 2.042, 5.85], [8.042, 10.068, 11.687], [7.582, 2.55, 9.755], [8.455, 5.17, 12.095], [2.41, 6.446, 10.754], [5.34, 7.747, 11.319], [8.178, 8.204, 6.114], [6.639, 10.278, 10.898], [1.36, 10.481, 8.319], [1.685, 6.778, 5.92], [3.092, 1.868, 10.403], [6.693, 9.192, 9.706], [1.918, 7.949, 12.867], [8.206, 0.493, 6.404], [6.148, 6.028, 7.851], [7.991, 3.709, 12.651], [6.993, 0.261, 7.499], [0.45, 4.363, 13.248], [1.588, 9.31, 12.038], [1.627, 2.932, 8.448], [8.802, 3.104, 6.927], [9.915, 9.511, 9.796], [5.395, 8.51, 7.432], [6.852, 3.969, 9.353], [8.182, 2.793, 11.272], [4.71, 7.053, 9.942], [9.749, 0.4, 6.918], [2.838, 5.842, 6.574], [2.481, 3.256, 9.79], [8.178, 6.409, 11.105], [6.75, 7.032, 11.517], [6.639, 9.308, 8.167], [1.596, 1.596, 6.228], [1.771, 4.042, 12.439], [2.412, 4.269, 6.288], [5.424, 9.401, 11.608], [6.623, 1.231, 10.127], [9.667, 7.594, 5.925], [8.064, 9.692, 5.409], [3.493, 5.997, 9.636], [0.899, 9.18, 9.169], [7.376, 5.182, 8.419], [8.261, 6.031, 9.506], [8.826, 3.097, 13.926], [3.705, 4.359, 9.743], [4.538, 5.525, 22.52], [4.208, 7.274, 24.331], [3.059, 9.025, 23.905], [7.016, 3.775, 24.285], [8.394, 3.728, 20.366], [9.461, 7.278, 24.328], [7.059, 9.028, 22.326], [0.66, 5.445, 18.844], [0.395, 0.275, 22.799], [2.784, 7.621, 16.146], [5.652, 3.774, 22.807], [8.38, 0.215, 20.453], [3.062, 2.024, 23.903], [1.764, 3.78, 24.281], [9.139, 5.451, 15.184], [7.065, 5.519, 22.324], [2.862, 9.357, 18.143], [7.216, 8.94, 20.278], [4.535, 2.025, 22.512], [4.534, 9.027, 22.521], [9.786, 5.528, 22.516], [1.763, 0.275, 24.271], [9.46, 3.78, 24.332], [2.164, 8.952, 20.277], [0.681, 7.227, 20.687], [8.315, 5.525, 23.908], [5.65, 0.277, 22.81], [9.458, 0.271, 24.327], [8.313, 2.026, 23.914], [7.782, 7.141, 16.655], [1.81, 2.029, 22.319], [2.0, 2.041, 20.227], [7.16, 5.56, 20.201], [7.065, 2.025, 22.327], [3.188, 0.232, 20.388], [9.786, 2.029, 22.523], [8.531, 8.965, 18.55], [9.851, 0.335, 19.047], [9.78, 9.025, 22.51], [7.019, 7.274, 24.277], [9.905, 3.72, 19.017], [1.81, 9.022, 22.318], [1.814, 5.524, 22.319], [7.269, 1.984, 20.207], [7.979, 5.189, 16.777], [4.204, 0.279, 24.331], [3.275, 5.628, 16.412], [3.062, 5.524, 23.906], [3.267, 3.814, 20.308], [4.607, 0.386, 18.955], [2.162, 5.604, 20.198], [6.954, 3.575, 16.086], [8.461, 7.262, 20.398], [8.588, 1.888, 18.558], [0.401, 3.779, 22.804], [6.164, 5.001, 18.414], [1.766, 7.277, 24.276], [4.75, 5.339, 15.043], [6.029, 9.366, 18.632], [8.313, 9.024, 23.907], [7.016, 0.279, 24.286], [9.964, 7.171, 19.025], [3.165, 7.312, 20.258], [4.206, 3.771, 24.326], [0.399, 7.278, 22.8], [5.648, 7.276, 22.807], [0.676, 2.061, 18.661], [5.787, 2.083, 18.783], [0.563, 9.019, 19.005], [5.864, 0.304, 20.679], [3.405, 5.386, 18.396], [0.632, 0.415, 20.666], [-0.12, -0.043, 17.056], [8.676, 5.532, 18.648], [9.485, 3.764, 16.95], [5.409, 8.204, 16.392], [1.721, 4.553, 15.835], [4.345, 7.244, 12.489], [3.297, 2.052, 18.575], [0.348, 2.249, 15.425], [0.691, 3.678, 20.682], [6.01, 7.237, 20.671], [8.531, 1.691, 15.794], [7.143, 8.813, 17.064], [0.134, 7.515, 17.05], [4.511, 0.363, 16.882], [4.622, -0.522, 14.33], [-0.047, 4.098, 15.059], [4.279, 3.652, 16.821], [7.743, -0.36, 15.999], [5.492, 3.612, 14.931], [5.837, 3.843, 20.627], [1.167, 9.057, 17.06], [3.947, 9.309, 15.981], [6.444, 3.895, 13.266], [2.143, -0.31, 15.719], [2.423, 1.974, 16.399], [4.642, 3.785, 18.842]]}, "run_times": ["melt and quench of 2 cells with the learned potential PET-MAD, 64 runs (170 atoms): 2,797 to 6,468 s each on 4 vCPUs (AMD EPYC, Intel Xeon).", "r²SCAN relaxation in VASP, 127 runs (170 atoms): 1,144 to 11,300 s each on 16 vCPUs (AMD EPYC, Intel Xeon).", "HSE06 single point in VASP, 4 runs (170 atoms): 1,618 to 2,633 s each on 16 vCPUs (AMD EPYC)."]}